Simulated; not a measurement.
{"formula": "LiNbO3", "space_group": "Amm2", "property": "spin–orbit splittings at the band edges", "method": {"name": "r²SCAN with spin–orbit coupling", "program": "dft", "known_error": "In our tests on 11 semiconductors with no atom heavier than tellurium, r²SCAN's split-off energies were typically 5% under the measured ones (in Carrier and Wei, arXiv:cond-mat/0403409), while its gaps are usually too narrow, and its spin splittings have had only one test against measurement (Sakano et al., arXiv:1205.3005)."}, "notes": ["The bands, and so the gap, were made self-consistent with spin–orbit coupling, with no atom moved.", "Coordinates of k are in the reciprocal axes of the conventional cell.", "The remaining notes are on the crystal's structure and ground state.", "The gap in r²SCAN is typically 20 to 30% too narrow, by our tests."], "structure": {"cell": {"a": 3.881, "b": 7.664, "c": 8.049}, "sites": [["Li", "2a", 0, 0, -0.0022], ["Li", "2a", 0, 0, 0.5], ["Nb", "4e", 0.5, 0.2438, 0.6594], ["O", "2b", 0.5, 0, 0.1682], ["O", "2b", 0.5, 0, 0.5712], ["O", "4d", 0, 0.2478, 0.6114], ["O", "4e", 0.5, 0.1931, 0.877]], "relaxed_in": "r²SCAN", "starting_structure": "a calculated one from the Alexandria database"}, "values": {"r²SCAN_gap_without_the_coupling_eV": 2.53, "r²SCAN_gap_with_the_coupling_eV": 2.53, "valence_top_at": "zone-boundary point k = (0.5, 0, 0)", "conduction_bottom_at": "Γ", "valence_spin_splitting_meV": 0, "valence_spin_splitting_coefficient_α_eV_Å": "under 0.05", "conduction_spin_splitting_meV": 0, "conduction_spin_splitting_coefficient_α_eV_Å": "under 0.05"}, "measured": ["Measured on LiNbO3 (R3c): band gap 3.97 eV (optical absorption edge).", "Measured on LiNbO3 (R3c): band gap 4.19 eV (ultraviolet reflectivity).", "Measured on LiNbO3 (R3c): band gap 4.0 eV (approximate)."], "ground_state": {"method": "r²SCAN", "program": "dft", "energy_above_hull_meV_per_atom": 81, "magnetic_order": "none"}, "notes_on_the_results": {"notes": ["Without the coupling, neither edge is a threefold level that lies clear of the other bands, so no split-off energy is given.", "Spins at the valence edge: the band's two branches lie within 1 meV of each other. Near the zone-boundary point k = (0.5, 0, 0) they have no splitting that is linear in k, or one with a coefficient under 0.05 eV Å. The fit gives about 0.038, which is too small to be resolved here.", "Spins at the conduction edge: the band's two branches lie within 1 meV of each other. Near Γ they have no splitting that is linear in k, or one with a coefficient under 0.05 eV Å. The fit gives about 0.018, which is too small to be resolved here.", "The remaining notes are on the crystal's structure and ground state.", "The crystal lies 81 meV per atom above another structure of this formula, a measured one (COD 2101175) in space group R3c."]}, "run_times": {"this_property": ["r²SCAN+SOC single point with band energies (10 atoms, 72 k-points, with a search for the band edges over many further k-points): 12 s on 16 vCPUs (AMD EPYC)."]}}